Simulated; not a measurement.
{"series": "Decomposition of MOF2 in the gas", "what_changes": "the metal M", "about": "These values are gathered from the members' own records, and the series may have further members that aren't given here. A pair of members is compared in the methods that have both. The methods disagree on it if two put it in opposite orders, each by more than any stated margin, and it's otherwise too close to tell if one is within that margin. Signs are counted likewise. A percentage is null where the mean size is within the margin. Agreement between methods doesn't show that they're right.", "quantities": [{"quantity": "log10 of the forward rate per second of the first step of decomposition, or of a ceiling on it, at 300 °C", "methods_and_checks": ["Single points in Gaussian bases in the DFT code, on PBE0-D3(BJ) structures, for the single steps that a search with the learned potential OrbMol-v2 found likeliest. Saddles have transition-state theory's rates, and bonds that break without one a ceiling, from rejoining at every collision. The rates are for 10 Pa of the vapour in 100 Pa of N2, and are forward ones alone, so less is lost where the products rejoin. Surfaces, chains and routes of several steps aren't counted, and can be far faster. Against 5 measured rates of silanes' and aluminium alkyls' eliminations at high pressure, the rates were off by a mean factor of 18.1 in ωB97M-V, 19.8 in PBE0-D3(BJ) and 86.0 in r²SCAN-D4. As free-energy barriers, in ωB97M-V, 8 differences between them of over 0.2 eV (0.68 on average) were 29% off, and 100% had the right sign. So ωB97M-V missed our pass mark (tenfold, with differences under 50% off and 85% right in sign). No transition metal's rate was checked, nor the slowing at low pressure."], "members": [{"member": "MoOF2", "note": "In ωB97M-V at 300 °C the fastest is MoOF2 → MoOF + F, which has only a ceiling. It's for single molecules, with no oligomer counted.", "ωB97M-V": -35.3, "PBE0-D3(BJ)": -34.2, "r²SCAN-D4": -35.6, "ωB97M(2)": -34.8, "CCSD(T)": -34.2}, {"member": "RuOF2", "note": "In ωB97M-V at 300 °C the fastest is RuOF2 → RuF2 + O, which has only a ceiling. It's for single molecules, with no oligomer counted. Its own record has doubts.", "ωB97M-V": -22.4, "PBE0-D3(BJ)": -21.9, "r²SCAN-D4": -26.3, "ωB97M(2)": -23.9, "CCSD(T)": -23.2}, {"member": "WOF2", "note": "In ωB97M-V at 300 °C the fastest is WOF2 → WOF + F, which has only a ceiling. It's for single molecules, with no oligomer counted. Its own record has doubts.", "ωB97M-V": -39.3, "PBE0-D3(BJ)": -37.0, "r²SCAN-D4": -39.3, "ωB97M(2)": -39.4, "CCSD(T)": -39.1}], "agreement": {"margin": 0.5, "all methods": {"on_each_member's_sign": {"agree": 3, "disagree": 0}, "on_each_pair's_order": {"agree": 3, "disagree": 0}}, "PBE0-D3(BJ) against ωB97M-V": {"on_each_member's_sign": {"agree": 3, "disagree": 0}, "on_each_pair's_order": {"agree": 3, "disagree": 0}, "mean_difference": 1.3, "mean_absolute_difference_as_percent_of_the_mean_size": 4.0, "mean_absolute_difference_in_changes_between_members_as_percent_of_their_mean_size": 10.7}, "r²SCAN-D4 against ωB97M-V": {"on_each_member's_sign": {"agree": 3, "disagree": 0}, "on_each_pair's_order": {"agree": 3, "disagree": 0}, "mean_difference": -1.4, "mean_absolute_difference_as_percent_of_the_mean_size": 4.3, "mean_absolute_difference_in_changes_between_members_as_percent_of_their_mean_size": 23.1}, "ωB97M(2) against ωB97M-V": {"on_each_member's_sign": {"agree": 3, "disagree": 0}, "on_each_pair's_order": {"agree": 3, "disagree": 0}, "mean_difference": -0.367, "mean_absolute_difference_as_percent_of_the_mean_size": 2.2, "mean_absolute_difference_in_changes_between_members_as_percent_of_their_mean_size": 11.8}, "CCSD(T) against ωB97M-V": {"on_each_member's_sign": {"agree": 3, "disagree": 0}, "on_each_pair's_order": {"agree": 3, "disagree": 0}, "mean_difference": 0.167, "mean_absolute_difference_as_percent_of_the_mean_size": 2.2, "mean_absolute_difference_in_changes_between_members_as_percent_of_their_mean_size": 11.2}}}]}